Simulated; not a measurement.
{"material": "amorphous Hf₅₆Al₂₀Zr₁₇Nb₇ oxide", "nominal_atomic_percent": {"Al": 6.81, "Hf": 19.08, "Nb": 2.39, "O": 65.93, "Zr": 5.79}, "how_its_cells_were_made": "The learned potential PET-MAD-S 1.6 cooled 6 melts of about 99 atoms (starting temperature 4200 to 4500 K) at 92 to 99 K/ps, with its pressure corrected to DFT's, to 45% of their starting temperature, and then to 300 K in a few ps. VASP, in r²SCAN+rVV10 without spin, then relaxed each glass's atoms and volume at 0 K. Springs kept the hot anions from pairing. So fast a quench leaves more disorder than a real glass has, and the composition may really crystallise or unmix.", "cell": "Number 1 of 6. One cell's values scatter about the glass's.", "atoms_in_the_cell": {"Al": 7, "Hf": 19, "Nb": 3, "O": 68, "Zr": 6}, "structure": {"method": "A learned potential's quench, last relaxed in r²SCAN+rVV10 by our DFT code.", "cubic_cell_side_angstrom": 10.709, "positions_angstrom": {"Al": [[9.87, 4.79, 8.66], [7.27, 8.9, 6.25], [5.64, 2.04, 1.48], [8.18, 2.44, 0.76], [7.71, 5.13, 0.24], [3.59, 6.72, 7.35], [2.16, 1.08, 6.62]], "Hf": [[6.29, 7.31, 9.46], [2.52, 4.0, 9.38], [7.96, 4.55, 3.18], [1.86, 6.12, 3.38], [2.15, 9.49, 3.25], [0.25, 3.55, 1.05], [1.78, 4.09, 6.12], [7.31, 10.49, 9.08], [2.47, 0.76, 0.76], [7.85, 1.77, 6.52], [4.79, 5.37, 1.28], [9.5, 10.47, 0.64], [6.35, 9.14, 1.61], [3.62, 8.85, 10.06], [4.42, 1.12, 8.92], [6.34, 3.74, 8.9], [4.63, 0.12, 5.18], [4.69, 7.72, 4.32], [9.7, 5.87, 5.84]], "Nb": [[6.52, 5.36, 6.09], [0.67, 7.09, 0.51], [4.27, 3.5, 4.19]], "O": [[0.83, 7.84, 2.47], [1.77, 0.73, 2.67], [5.09, 7.84, 0.48], [7.6, 10.55, 7.04], [3.87, 3.57, 5.99], [9.35, 10.23, 9.26], [3.86, 6.29, 2.84], [2.86, 10.67, 9.52], [2.96, 9.5, 1.27], [9.6, 0.71, 2.49], [10.09, 8.46, 0.34], [2.62, 5.24, 7.72], [2.47, 10.48, 5.28], [6.09, 0.35, 2.3], [8.3, 4.2, 9.41], [10.66, 4.39, 7.02], [4.67, 6.33, 5.9], [3.26, 5.18, 0.05], [6.59, 3.03, 0.23], [7.43, 6.97, 5.76], [6.19, 7.85, 3.07], [9.14, 6.2, 7.74], [8.29, 4.53, 5.24], [4.37, 7.41, 8.75], [10.52, 6.13, 9.88], [9.81, 2.03, 0.2], [7.45, 8.37, 8.05], [2.66, 8.11, 6.93], [0.4, 3.75, 9.54], [0.84, 0.13, 7.34], [8.31, 9.38, 2.2], [5.3, 9.96, 9.23], [7.49, 2.52, 2.54], [6.46, 1.1, 5.05], [4.44, 1.29, 0.39], [6.43, 1.61, 8.56], [7.72, 0.73, 0.25], [1.96, 2.34, 8.02], [4.35, 3.18, 9.05], [0.96, 5.45, 1.61], [4.74, 3.52, 2.11], [8.07, 6.68, 10.25], [10.17, 7.82, 5.54], [8.93, 4.22, 1.25], [9.28, 1.96, 7.91], [0.19, 8.31, 8.02], [3.95, 0.87, 6.95], [6.74, 3.5, 6.88], [9.2, 6.28, 3.55], [0.68, 0.22, 10.71], [0.91, 5.63, 5.08], [9.08, 1.52, 4.94], [2.52, 7.77, 4.37], [2.54, 4.23, 3.92], [6.84, 5.47, 1.86], [2.0, 2.72, 0.42], [0.27, 9.8, 4.19], [5.98, 4.55, 4.28], [4.18, 9.57, 3.61], [7.3, 8.96, 10.51], [8.11, 9.43, 4.71], [5.55, 9.05, 5.74], [1.36, 2.23, 5.48], [6.2, 5.67, 7.92], [0.06, 3.09, 2.96], [5.95, 5.37, 10.27], [2.06, 7.62, 10.23], [4.15, 1.7, 3.94]], "Zr": [[0.14, 1.39, 8.9], [9.49, 8.31, 3.68], [1.04, 8.98, 6.38], [9.33, 7.94, 9.04], [7.81, 0.52, 3.53], [0.23, 1.38, 3.94]]}}, "density": {"method": "The volume that VASP's r²SCAN+rVV10 gave after the learned potential's quench.", "known_error": "It was 4% from the measured density (root mean square) in 45 oxide glasses and dense films.", "g_per_cm3": 7.43}, "thermal_conductivity": {"method": "Calculated by the harmonic theory of Allen and Feldman, in r²SCAN+rVV10 without spin, by our plane-wave PAW DFT code. That relaxed the cell's atoms again at its volume, to 0.003 eV/Å, and found its force constants by perturbation theory, at 500 eV and Γ. They were interpolated to 4×4×4 wavevectors, with the long-ranged forces of the Born charges. A mode's diffusivity sums its couplings to the others by the heat flux, and we gave that sum's delta function a Gaussian's standard deviation of 1.2 meV, which is four spacings of the lower half of the modes. The modes have Bose–Einstein statistics, and the structure is frozen at every temperature. Anharmonicity, the long free paths of sound waves, any electrons' heat and a film's interfaces are left out.", "known_error": "It usually reads low, and it failed its check on films. For about 55 bulk oxide glasses at room temperature, it gave a median 0.8 of the measured value, and 0.65 to 1.1 for eight in ten. About a quarter of those were measured as diffusivities, which we multiplied by our own heat capacities. For 19 oxide and nitride films the median was 0.8 too, but that range was 0.5 to 1.6, and it predicted the changes between one laboratory's films no better than assuming none. In–Zn and In–Ga–Zn oxides read 0.45 to 0.75, and no oxide of Hf or Zr could be checked. Other temperatures are nearly unchecked, and the cold values can be much lower still, as Si₃N₄'s was at 100 K.", "at_300_k_w_per_m_k": 0.839, "along_x_y_and_z_at_300_k_w_per_m_k": [0.834, 0.821, 0.861], "by_temperature_w_per_m_k": {"100 K": 0.392, "150 K": 0.553, "200 K": 0.679, "250 K": 0.771, "300 K": 0.839, "400 K": 0.924, "500 K": 0.973, "600 K": 1.0}}, "dielectric_response": {"method": "Perturbation theory in r²SCAN+rVV10 by our DFT code, on a shifted 2×2×2 mesh, with the ions' part from the harmonic modes at Γ. One soft mode can dominate that part in a cell.", "known_error": "These weren't themselves checked against measurements. In 356 oxide cells both constants were a median 2% above those of a method in VASP, whose static constant erred by about 25% against measured oxides. That one was 1.6 to 1.8 times too high for five of nine films with much La or Zr, and only 0.4 to 0.6 of the four highest measured constants, those of Nb₂O₅, SrTa₂O₆, LaLuO₃ and a bismuth borate.", "electronic_dielectric_constant": 4.3, "static_dielectric_constant": 18.4, "mean_born_charges_e": {"Al": 3.18, "Hf": 5.02, "Nb": 5.47, "O": -2.42, "Zr": 5.13}}, "run_times": ["r²SCAN+rVV10 relaxation, perturbation theory with a field and Allen–Feldman sums in our DFT code (103 atoms): 829 s on 16 vCPUs (AMD EPYC)."]}